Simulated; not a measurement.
{"formula": "Ni2PtSi", "space_group": "I4/mcm", "property": "electric field gradients and quadrupole couplings", "method": {"name": "r²SCAN", "program": "our DFT code", "known_error": "These runs use's own PAW data, which differ from the ground state's."}, "notes": ["The gradients are for atoms at rest. Vzz is the tensor's principal value of largest size. A coupling is the size of eQVzz/h, for the isotope's tabulated quadrupole moment Q (Stone, IAEA, INDC(NDS)-0833, 2021).", "Spin–orbit coupling is left out, which can move the gradients at and beside Pt. In our tests it moved some heavy elements' by next to nothing, and Bi's in Bi₂Se₃ by over half.", "We haven't compared a gradient at Pt with measurement, so the known error doesn't cover it."], "caution": "Some of these results are doubtful; see the notes after them.", "structure": {"cell": {"a": 5.056, "c": 7.481}, "sites": [["Ni", "8h", 0.1883, 0.6883, 0], ["Pt", "4a", 0, 0, 0.25], ["Si", "4b", 0, 0.5, 0.25]], "relaxed_in": "r²SCAN", "starting_structure": "a calculated one, made by putting other elements into a structure from the Materials Project or the Crystallography Open Database and relaxing it with the learned potential PET-OMat"}, "values": {"sites": {"Ni": {"Vzz_1e21_V_per_m2": -4.76, "asymmetry": 0.57, "isotope": "61Ni", "quadrupole_coupling_size_MHz": 18.6, "highest_NQR_line_MHz": 9.82}, "Pt": {"Vzz_1e21_V_per_m2": -17.4, "asymmetry": 0.0, "Vzz_axis": "along c"}, "Si": {"Vzz_1e21_V_per_m2": -2.32, "asymmetry": 0.0}}}, "ground_state": {"method": "r²SCAN", "program": "our DFT code", "energy_above_hull_meV_per_atom": 19, "magnetic_order": "none"}, "notes_on_the_results": {"notes": ["By Löwdin's projections in our DFT code, Pt's d orbitals hold 9.01 electrons, and dxy + dx²−y² − (dxz + dyz)/2 − dz² is −0.11, with z along the axis of Vzz. These counts move charge from anions to cations, so they compare only between sites with like neighbours, and to about 0.03 electron. A positive imbalance makes Vzz more positive, but uneven p orbitals, which aren't counted, often outweigh it.", "The gradient at Pt is what is left of large parts that cancel.", "The gradient at Ni is less sure than the known error says. In our repeats of gradients over 0.3 × 10²¹ V/m² that passed our other checks, our DFT code's and VASP's sizes differed by over a quarter at 17 of 48 sites of Ni, against 4% of the sites of most other elements.", "At Ni and Si, a coarser mesh of k-points may change the gradient by up to a quarter, or by 0.04 × 10²¹ V/m² where it is small."]}, "run_times": {"this_property": ["Our DFT code, r²SCAN single point with electric field gradients (8 atoms, 16×16×16 k-mesh): 1.9 min on 4 vCPUs (Intel Xeon).", "Our DFT code, r²SCAN single point with electric field gradients on a coarser k-mesh as a check (8 atoms, 2,025 k-points): 62 s on 4 vCPUs (Intel Xeon).", "Our DFT code, r²SCAN single point (8 atoms, 10×10×10 k-mesh): 22 s on 4 vCPUs (AMD EPYC).", "Together these used 13 vCPU-minutes."]}}